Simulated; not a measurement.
{"formula": "TmAs", "space_group": "Fm-3m", "property": "relaxed structure and ground state", "method": {"name": "SCAN", "program": "VASP 6.6.1", "in_general": "The crystal is relaxed with density functional theory in VASP, a plane-wave PAW code, using SCAN, a meta-GGA functional, with spin. DFT starts from a learned potential's guess (PET-MAD or PET-OMat) where that lies near the starting structure, and from the starting structure too where the guess goes far. A few collinear magnetic orders are tried wherever a moment survives, and the relaxation keeps the starting symmetry unless such an order lowers it. All this is at 0 K, for perfectly ordered crystals, without zero-point energy, spin–orbit coupling, a Hubbard U or long-range dispersion forces. VASP gives the energies, forces and stresses, and our own optimiser moves the atoms and the cell, with the stress corrected for the finite cutoff.", "caveats": ["Holding 4f in the core can leave false steps in formation energy against La and Lu, which keep it in the valence. We haven't measured them in SCAN. A frozen 4f shell overstates the lanthanides' contraction. In our r²SCAN tests against measured cells, insulators' volumes were typically 2% too large with Pr or Nd and 1 to 2% too small with Dy to Tm, against 0.5% too large with Y, La or Lu.", "Our PAW files hold the 4f electrons of Tm in the core, as those of a trivalent ion, so its 4f moments and levels are left out unless a method treats that shell by name."]}, "notes": ["Tm is calculated as trivalent, with its 4f electrons held in the core, so their moment and levels are left out.", "Holding 4f in the core can leave false steps in formation energy against La and Lu, which keep it in the valence. We haven't measured them in SCAN. A frozen 4f shell overstates the lanthanides' contraction. In our r²SCAN tests against measured cells, insulators' volumes were typically 2% too large with Pr or Nd and 1 to 2% too small with Dy to Tm, against 0.5% too large with Y, La or Lu."], "values": {"volume_Å3_per_atom": 23.1, "density_g_per_cm3": 8.77, "formation_energy_eV_per_atom": -1.675, "band_gap_eV": 0.0, "magnetic_order_without_4f_moments": "none"}, "structure": {"cell": {"a": 5.696}, "sites": [["Tm", "4a", 0, 0, 0], ["As", "4b", 0.5, 0.5, 0.5]], "relaxed_in": "SCAN", "starting_structure": "a measured one from the Crystallography Open Database", "before_relaxation": {"space_group": "Fm-3m", "cell": {"a": 5.711}, "sites": [["Tm", "4a", 0, 0, 0], ["As", "4b", 0.5, 0.5, 0.5]]}}, "measured": ["Measured at an unlisted temperature: a = 5.711 Å (Wyckoff, Crystal Structures, volume 1, 1963; COD 9008750). The relaxed volume is 0.8% smaller."], "notes_on_the_results": {"notes": ["Relaxed TmAs: space group Fm-3m, 2 atoms in the primitive cell, 23.10 Å³ per atom, 8.77 g/cm³", "Neighbours: Tm has 6 As at 2.85 Å [TmAs₆ octahedron]. As has 6 Tm at 2.85 Å.", "Formation energy: −1.675 eV per atom, from hcp Tm (space group P6_3/mmc, with weak ferromagnetic 5d moments in SCAN) and grey As (space group R-3m).", "Magnetism: no moments. No lower state came from starting with parallel spins. Tm's 4f moment is left out, since its 4f electrons are held in the core.", "Band gap (SCAN): none, so it is a metal. Its electrons could fill whole bands, but these overlap the next by at least 0.84 eV. The density of states at the Fermi level, averaged over about 0.1 eV, is 0.09 per eV per atom."]}, "run_times": {"this_calculation": ["VASP, SCAN single point, 3 runs (2 atoms, light settings): from 17 s (1,024 k-points) to 35 s (1,024 k-points, spin-polarised) on 4 vCPUs (Intel Xeon), summing to 74 s.", "The learned potential PET-OMat, finite-difference Hessian to precondition DFT's relaxation, 2 runs (2 atoms): 9 s each on 4 vCPUs.", "VASP, SCAN relaxation, 2 runs (2 atoms, 3 steps): 70 s (1,024 k-points) and 96 s (13×13×13 k-mesh) on 4 vCPUs (Intel Xeon).", "VASP, SCAN single point with band energies (2 atoms, 1,024 k-points, bands at 96 k-points): 59 s on 4 vCPUs (Intel Xeon).", "Together these used 21 vCPU-minutes."]}}